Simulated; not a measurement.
{"formula": "Ba2YO3F", "space_group": "P4/nmm", "property": "spin–orbit splittings at the band edges", "method": {"name": "r²SCAN with spin–orbit coupling", "program": "dft", "known_error": "In our tests on 11 semiconductors with no atom heavier than tellurium, r²SCAN's split-off energies were typically 5% under the measured ones (in Carrier and Wei, arXiv:cond-mat/0403409), while its gaps are usually too narrow, and its spin splittings have had only one test against measurement (Sakano et al., arXiv:1205.3005)."}, "notes": ["The bands, and so the gap, were made self-consistent with spin–orbit coupling, with no atom moved.", "The crystal has an inversion, which with time reversal keeps every level twofold, so no band's spins are split.", "The remaining notes are on the crystal's structure and ground state.", "The gap in r²SCAN is typically 20 to 30% too narrow, by our tests."], "structure": {"origin_choice": 2, "cell": {"a": 4.367, "c": 13.661}, "sites": [["Ba", "2c", 0.25, 0.25, 0.1017], ["Ba", "2c", 0.25, 0.25, 0.38], ["Y", "2c", 0.25, 0.25, 0.7595], ["O", "2c", 0.25, 0.25, 0.919], ["O", "4f", 0.75, 0.25, 0.2642], ["F", "2c", 0.25, 0.25, 0.5746]], "relaxed_in": "r²SCAN", "starting_structure": "a calculated one, made by putting other elements into a structure from the Materials Project or the Crystallography Open Database and relaxing it with the learned potential PET-OMat"}, "values": {"r²SCAN_gap_without_the_coupling_eV": 3.88, "r²SCAN_gap_with_the_coupling_eV": 3.83, "valence_top_at": "Z", "conduction_bottom_at": "Γ", "valence_spin_splitting_meV": 0, "valence_spin_splitting_coefficient_α_eV_Å": 0, "conduction_spin_splitting_meV": 0, "conduction_spin_splitting_coefficient_α_eV_Å": 0}, "ground_state": {"method": "r²SCAN", "program": "dft", "energy_above_hull_meV_per_atom": 7, "magnetic_order": "none"}, "notes_on_the_results": {"notes": ["Without the coupling, neither edge is a threefold level that lies clear of the other bands, so no split-off energy is given."]}, "run_times": {"this_property": ["r²SCAN+SOC single point with band energies (14 atoms, 32 k-points, with a search for the band edges over many further k-points): 10 s on 16 vCPUs (AMD EPYC)."]}}